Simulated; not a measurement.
{"formula": "IrPtBi4", "space_group": "P2/m", "property": "relaxed structure and formation energy", "method": {"name": "r²SCAN+rVV10", "program": "dft", "known_error": "On layered crystals in our tests, it missed measured formation enthalpies by 0.08 eV per atom and volumes by 1.9% on average. Its competing phases and elements may have used any of our builds. Put on one zero, their energies agreed within 0.13 meV per atom in nine of ten, but about one magnetic run in fifty ended in another state."}, "notes": ["A learned potential took the relaxation's first steps, and DFT finished it. No distortion of lower symmetry was looked for, except any that an order of spins or orbitals brings, so the crystal may be unstable against one.", "The values with spin–orbit coupling rest on a further run, with no atom moved. All the others leave it out. In our tests on four compounds of Pb, formation energies lay 0.12 eV per atom below measured enthalpies on average without the coupling, and 0.03 below with it.", "The hull is built from a list of measured and predicted phases of these elements, in the same method. Most of those were relaxed by a learned potential and then loosely by DFT, which in a few left the potential's cell as it was.", "In our tests the cohesive energies of 22 transition metals missed by 0.4 eV per atom on average, and a compound carries its elements' errors in proportion.", "Without spin–orbit coupling, which lowers free atoms of Tl, Pb, Bi and Po, the cohesive energy is too high.", "The states at the Fermi level are averaged over about 0.1 eV.", "A label such as Bi1 counts that element's sites, in the structure's order.", "The formation energy is relative to fcc Ir, fcc Pt and rhombohedral Bi.", "Our list of phases has no other structure of this formula, so none was compared."], "structure": {"cell": {"a": 5.779, "b": 3.953, "c": 6.794, "beta": 90.29}, "sites": [["Ir", "1a", 0, 0, 0], ["Pt", "1f", 0, 0.5, 0.5], ["Bi", "2m", 0.2699, 0, 0.6716], ["Bi", "2n", 0.2669, 0.5, 0.1615]], "relaxed_in": "r²SCAN+rVV10", "before_relaxation": {"source": "a calculated one from the Alexandria database", "space_group": "P2/m", "cell": {"a": 5.895, "b": 3.951, "c": 6.94, "beta": 90.01}, "sites": [["Ir", "1a", 0, 0, 0], ["Pt", "1f", 0, 0.5, 0.5], ["Bi", "2m", 0.2689, 0, 0.6732], ["Bi", "2n", 0.2656, 0.5, 0.1621]]}}, "values": {"formation_energy_eV_per_atom": -0.057, "energy_above_hull_meV_per_atom": 110, "cohesive_energy_eV_per_atom": 4.04, "band_gap_eV": 0.0, "states_at_fermi_level_per_eV_per_atom": 0.6, "unenhanced_sommerfeld_coefficient_mJ_per_K2_per_mol_of_atoms": 1.42, "density_g_per_cm3": 13.09, "volume_Å3_per_atom": 25.87, "magnetic_order": "none", "formation_energy_with_spin_orbit_eV_per_atom": -0.007, "band_gap_with_spin_orbit_eV": 0.0, "states_at_fermi_level_with_spin_orbit_per_eV_per_atom": 0.54, "dimensions_of_bonding": 2, "is_polar": false, "nearest_neighbours_Å": {"Ir–Bi": 2.73, "Pt–Bi": 2.77}, "neighbours": {"Ir": "6 Bi at 2.73 Å [octahedron]", "Pt": "6 Bi (4 at 2.77 and 2 at 2.78 Å) [octahedron]", "Bi1": "1 Ir at 2.73 Å and 2 Pt at 2.77 Å", "Bi2": "2 Ir at 2.73 Å and 1 Pt at 2.78 Å"}, "shortest_distances_of_other_pairs_Å": {"Bi–Bi": 3.48, "Ir–Pt": 3.93, "Ir–Ir": 3.95, "Pt–Pt": 3.95}, "lowest_mixture_of_other_formulas": [{"formula": "IrBi2", "space_group": "P2_1/c", "share_of_atoms": 0.5, "formation_energy_eV_per_atom": -0.06, "structure_is_from": "the Materials Project"}, {"formula": "PtBi2", "space_group": "Pbca", "share_of_atoms": 0.5, "formation_energy_eV_per_atom": -0.274, "structure_is_from": "the Materials Project"}], "energy_above_that_mixture_meV_per_atom": 110}, "notes_on_the_results": {"notes": ["The strongest bonds, judged by their lengths, form layers, and the shortest contact between those is Bi–Bi at 3.48 Å.", "No lower state came from starting with parallel or opposed spins."]}, "run_times": {"relaxation_and_ground_state": ["The learned potential PET-MAD, first guess at the structure, which DFT may not use (6 atoms): 12 s on 4 vCPUs (AMD EPYC).", "r²SCAN+rVV10 single point, 7 runs (6 atoms): from 9 s (210 k-points, light settings) to 17 s (210 k-points, spin-polarised, light settings) on 4 vCPUs (AMD EPYC), summing to 88 s.", "r²SCAN+rVV10 single point, 4 runs (12 atoms, spin-polarised, light settings): from 10 s to 14 s (both of those: 108 k-points) on 16 vCPUs (AMD EPYC), summing to 46 s.", "r²SCAN+rVV10 relaxation, 2 runs (6 atoms, 8 steps): 9 s (224 k-points) and 18 s (540 k-points) on 16 vCPUs (AMD EPYC).", "r²SCAN+rVV10 single point with band energies (6 atoms, 280 k-points, bands at 394 k-points): 9 s on 16 vCPUs (AMD EPYC).", "r²SCAN+rVV10 single point with density of states (6 atoms, 128 k-points, 1,024-point k-mesh for the density of states): 9 s on 16 vCPUs (AMD EPYC).", "r²SCAN+rVV10+SOC single point with density of states (6 atoms, 128 k-points, 1,024-point k-mesh for the density of states): 25 s on 16 vCPUs (AMD EPYC).", "Together these used 38 vCPU-minutes."]}}